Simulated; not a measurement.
{"material": "A free film of monoclinic (P2₁/c) Hf0.5Zr0.5O2 with (010) faces, 6 layers of cations thick, at +3% biaxial strain, bare", "series": ["A free film of monoclinic (P2₁/c) Hf0.5Zr0.5O2 with (010) faces, 6 layers of cations thick, bare. What changes is the strain.", "A free film of Hf0.5Zr0.5O2 with faces that come from the fluorite cube's {100}, 6 layers of cations thick, at +3% biaxial strain, bare. What changes is the phase and its face.", "A free film of a compound in the phase monoclinic (P2₁/c) with (010) faces, 6 layers of cations thick, at +3% biaxial strain, bare. What changes is the compound."], "method": "Plane-wave PAW DFT in VASP 6.6.1, with static nuclei and a 600 eV cutoff, on a neutral periodic film of Zr6Hf6O24 with 14 Å of vacuum and a dipole correction. It was cut from the crystal's r²SCAN+rVV10 structure (indexed on a cell of 5.107, 5.209 and 5.268 Å at 90.0°, 99.2° and 90.0°), with a face of 5.260 × 5.427 Å at 80.8°. Hf and Zr fill alternate planes, which cross the film. Energies are on a 2×2 k-mesh that is shifted off Γ. Levels are on a 2×2 one with Γ, which can miss a band's edge, and so are HSE06's energies, as differences from r²SCAN+rVV10's. One-shot HSE06 is HSE06's energy and levels on r²SCAN+rVV10's orbitals, without self-consistency. There is no vibrational energy, substrate or electrode. The learned potential PET-MAD, with an electrostatic term of ours, relaxed 383 arrangements of a face on 1 cut between the layers of cations, with the inside held, and then 34 whole films. It also relaxed 24 starts made from the forms that like films take at another thickness or strain, in a smaller cell or in a like compound, or from its own with Hf and Zr exchanged. This film comes from such a start. With steps from PET-MAD, r²SCAN+rVV10 relaxed 3 structures, and this is the lowest that keeps the phase. The others ended +0.13 and +0.53 eV from it. No larger cell was searched, and no other phase unless this film or a like one fell into it. Every atom was free, with no symmetry. The other functionals' values are single points on that structure and on its crystal's. By our own marks, a film keeps its phase if at most a twentieth of its middle layers' bonds break, as few are new, and as vectors they lie within 0.42 Å of the crystal's on average. A bond that moves by over 1.2 Å counts as broken.", "known_errors": ["r²SCAN+rVV10's bare surface energies, as means over Wulff shapes, against 17 measured on oxides, nearly all by calorimetry on powders: 28% off on average (our mark is 25%), and 7 are too large in size; the changes between them are 79% off (mark 50%), and 37 of 49 go the right way. This missed our marks. The measurements disagree too: monoclinic ZrO2 has 3.45 J/m² by its heat of solution (Radha et al., 2009), and 1.93 by that of adsorbing water (Drazin and Castro, 2015).", "r²SCAN+rVV10's shifts of the outer atoms, against 18 from diffraction on TiO2, Al2O3, MgO and ZnO: 64% off on average (our mark is 40%), and 12 are too large in size; 16 of 18 have the right sign. This missed our marks.", "The crystals' ionisation energies in HSE06, one-shot or self-consistent, against 9 from photoemission on oxides and GaN: 7% off on average (our mark is 10%), and 3 are too large in size; the changes between them are 71% off (mark 50%), and 24 of 27 go the right way. This missed our marks.", "A search with twice the effort, from another seed, found a lower form, by over 0.02 J/m², in 0 of 40 bare films that keep their phase. The largest gain was 0.00 J/m², or 0% of their mean surface energy.", "The records give the forms so found, but a film with no such start may have missed as much.", "In PBEsol, Quantum ESPRESSO's energies for each area differ from VASP's by 1.1% on average, in 82 of our bare films.", "On average over the 306 of our bare Hf0.5Zr0.5O2 films that had both, one-shot HSE06 differs from self-consistent HSE06 by 0.2% in the energy for each area, +0.05 eV (+0.6%) in the ionisation energy and +0.13 eV (+2.4%) in the gap."], "thickness_at_the_crystal's_density_nm": 1.52, "r²SCAN+rVV10_phase": "Of the 42 bonds that its middle has as cut, it has broken 2, and it has made 0 new. As vectors they lie 0.34 Å from the crystal's. The coordination there is 6.5. So it keeps its phase.", "energies": {"about": "The film's energy over that of its crystal under the same strain, for the area of its two faces, so it's their mean.", "surface_energy_J_per_m2": {"r²SCAN+rVV10": 1.858, "r²SCAN": 1.647, "PBEsol": 1.57, "LDA": 1.838, "one-shot HSE06": 1.576, "HSE06": 1.576, "spread_as_percent_of_the_main_value": 16}, "the_compound's_usual_phase": "monoclinic (P2₁/c)", "the_film's_energy_over_that_phase's_crystal_meV_per_cation": {"r²SCAN+rVV10": 592.4, "r²SCAN": 519.1, "PBEsol": 511.7, "LDA": 620.2, "one-shot HSE06": 504.0, "HSE06": 503.6}, "its_own_crystal's_part_of_that_meV_per_cation": {"r²SCAN+rVV10": 47.7, "r²SCAN": 36.3, "PBEsol": 51.4, "LDA": 81.3, "one-shot HSE06": 42.0, "HSE06": 41.7}}, "r²SCAN+rVV10_stress": {"about": "The film's stress beyond its crystal's, as the mean of its two faces. It's positive where a face would shrink, and x is along the cell's first axis.", "surface_stress_N_per_m": {"xx": 2.7, "yy": 8.68, "xy": -0.21}, "the_crystal's_own_GPa": {"xx": 8.95, "yy": 7.1, "xy": -1.17}}, "levels_eV": {"the_top's_vacuum_over_the_bottom's": {"r²SCAN+rVV10": -0.01, "r²SCAN": -0.01, "PBEsol": -0.01, "LDA": -0.02, "HSE06": -0.01}, "about_the_edges": "Against the vacuum beside each face. The film's own edges are its last filled and first empty levels, wherever in the film they lie. The crystal's edges are those of the bulk, placed by the mean potential at the middle layers' cations, so they leave out surface states and confinement.", "the_film's_own_edges": {"r²SCAN+rVV10": {"top": {"ionisation_energy": 7.93, "electron_affinity": 4.04}, "bottom": {"ionisation_energy": 7.94, "electron_affinity": 4.05}, "gap": 3.89}, "one-shot HSE06": {"top": {"ionisation_energy": 8.69, "electron_affinity": 3.58}, "bottom": {"ionisation_energy": 8.71, "electron_affinity": 3.59}, "gap": 5.12}, "HSE06": {"top": {"ionisation_energy": 8.68, "electron_affinity": 3.68}, "bottom": {"ionisation_energy": 8.69, "electron_affinity": 3.69}, "gap": 5.01}}, "the_crystal's_edges": {"r²SCAN+rVV10": {"top": {"ionisation_energy": 8.15, "electron_affinity": 3.79}, "bottom": {"ionisation_energy": 8.16, "electron_affinity": 3.81}, "gap": 4.36}, "one-shot HSE06": {"top": {"ionisation_energy": 8.88, "electron_affinity": 3.33}, "bottom": {"ionisation_energy": 8.89, "electron_affinity": 3.34}, "gap": 5.55}, "HSE06": {"top": {"ionisation_energy": 8.89, "electron_affinity": 3.44}, "bottom": {"ionisation_energy": 8.9, "electron_affinity": 3.45}, "gap": 5.45}}}, "r²SCAN+rVV10_structure": {"about": "Coordinations are Hoppe's effective ones, with their weighted bond lengths. An anion's charge is Bader's, with its hydrogens'. A face's anions are those down to 1.2 Å under its outer layer of cations.", "space_group_within_0.05_A": "P1", "its_cut_leaves_two_like_faces": true, "the_crystal": {"coordination": 6.6, "bond_A": 2.145, "bader_charge_e": 2.67, "anions": ["4 O on 3 cations at 2.09 Å, -1.31 e", "4 O on 4 cations at 2.22 Å, -1.36 e"]}, "layers_of_cations_from_the_top": {"coordination": [5.2, 6.4, 6.4, 6.5, 6.4, 5.2], "bond_A": [2.114, 2.16, 2.146, 2.148, 2.16, 2.109], "bader_charge_e": [2.63, 2.65, 2.67, 2.67, 2.65, 2.63]}, "spacings_between_them_A": [2.339, 2.599, 2.523, 2.602, 2.336], "their_changes_from_the_crystal's_percent": [-7.8, 2.5, -0.5, 2.6, -7.9], "each_face's_anions_and_any_foreign_ones_inside": {"top": ["2 O on 2 cations at 2.01 Å, -1.25 e", "2 O on 4 cations at 2.26 Å, -1.38 e"], "bottom": ["2 O on 2 cations at 2.01 Å, -1.25 e", "2 O on 4 cations at 2.26 Å, -1.38 e"]}, "cell_A": [[5.26, 0.0, 0.0], [0.867, 5.357, 0.0], [0.0, 0.0, 28.4]], "fractional_positions": {"O": "0.4924 0.4942 0.7540; 0.0022 0.9895 0.7540; 0.4998 0.9868 0.6919; 0.9972 0.4985 0.6916; 0.5086 0.4914 0.6644; 0.9951 0.0084 0.6635; 0.0967 0.6085 0.6032; 0.5334 0.0190 0.5979; 0.6133 0.5490 0.5783; 0.0623 0.1407 0.5770; 0.9392 0.8590 0.5138; 0.4460 0.0340 0.5042; 0.4445 0.5395 0.4964; 0.9344 0.3632 0.4858; 0.6198 0.0525 0.4233; 0.0558 0.6414 0.4221; 0.5313 0.5256 0.4026; 0.1049 0.1025 0.3960; 0.5165 0.9795 0.3366; 0.9932 0.5102 0.3363; 0.4956 0.4926 0.3086; 0.0016 0.9876 0.3083; 0.4992 0.9917 0.2466; 0.9955 0.4873 0.2460", "Zr": "0.7469 0.2398 0.7195; 0.2382 0.2556 0.6359; 0.7305 0.2304 0.5373; 0.2815 0.3037 0.4483; 0.7522 0.2305 0.3648; 0.2495 0.2436 0.2808", "Hf": "0.2506 0.7446 0.7174; 0.7496 0.7329 0.6363; 0.2827 0.8014 0.5518; 0.7307 0.7304 0.4631; 0.2392 0.7517 0.3634; 0.7475 0.7377 0.2829"}}, "run_times": ["a crystal's r²SCAN+rVV10 relaxation in VASP, with steps from PET-MAD, 6 runs (12 to 24 atoms): 246 to 895 s each on 16 vCPUs (AMD EPYC, Intel Xeon).", "a search of the faces with the learned potential PET-MAD, 2 runs (36 atoms): 164 to 237 s each on 16 vCPUs (AMD EPYC).", "a film's r²SCAN+rVV10 relaxation in VASP, with steps from PET-MAD, 3 runs (36 atoms): 538 to 777 s each on 16 vCPUs (AMD EPYC, Intel Xeon).", "relaxations with the learned potential PET-MAD, 2 runs (36 atoms): 30 to 34 s each on 8 vCPUs (Intel Xeon).", "a film's single points in VASP, in r²SCAN+rVV10, r²SCAN, PBEsol and the LDA, with Bader's charges by critic2 (36 atoms): 515 s on 16 vCPUs (Intel Xeon).", "a film's one-shot HSE06 single point in VASP, after one in r²SCAN+rVV10 (36 atoms): 313 s on 16 vCPUs (AMD EPYC).", "a film's HSE06 single point in VASP, after one in r²SCAN+rVV10 (36 atoms): 2,586 s on 32 vCPUs (AMD EPYC).", "a crystal's single points in VASP, in r²SCAN+rVV10, r²SCAN, PBEsol and the LDA, with Bader's charges by critic2, 2 runs (12 atoms): 145 to 156 s each on 8 vCPUs (AMD EPYC, Intel Xeon).", "a crystal's one-shot HSE06 single point in VASP, after one in r²SCAN+rVV10, 3 runs (12 atoms): 94 to 210 s each on 8 vCPUs (AMD EPYC, Intel Xeon).", "a crystal's HSE06 single point in VASP, after one in r²SCAN+rVV10, 2 runs (12 atoms): 684 to 1,157 s each on 16 vCPUs (AMD EPYC, Intel Xeon).", "a crystal's single points in VASP, in r²SCAN+rVV10, r²SCAN, PBEsol and the LDA, with Bader's charges by critic2 (12 atoms): 322 s on 16 vCPUs (AMD EPYC).", "a crystal's HSE06 single point in VASP, after one in r²SCAN+rVV10 (12 atoms): 929 s on 32 vCPUs (AMD EPYC)."]}